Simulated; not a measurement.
{"formula": "NbCuGe", "space_group": "I4/mmm", "property": "electric field gradients and quadrupole couplings", "method": {"name": "r²SCAN", "program": "dft", "known_error": "In our tests on 74 crystals, 83 quadrupole couplings of various elements lay typically 10% from the measured ones, and within 25% four times in five, though small ones can be far off."}, "notes": ["The gradients are for atoms at rest. Vzz is the tensor's principal value of largest size. A coupling is the size of eQVzz/h, for the isotope's tabulated quadrupole moment Q (Stone, IAEA, INDC(NDS)-0833, 2021)."], "caution": "Some of these results are doubtful; see the notes after them.", "values": {"sites": {"Nb": {"Vzz_1e21_V_per_m2": -2.63, "asymmetry": 0.0, "isotope": "93Nb", "quadrupole_coupling_size_MHz": 20.3, "highest_NQR_line_MHz": 3.39}, "Cu": {"Vzz_1e21_V_per_m2": -3.57, "asymmetry": 0.12, "Vzz_axis": "at right angles to c", "isotope": "63Cu", "quadrupole_coupling_size_MHz": 19.0, "highest_NQR_line_MHz": 9.51}, "Ge": {"Vzz_1e21_V_per_m2": 2.72, "asymmetry": 0.0, "isotope": "73Ge", "quadrupole_coupling_size_MHz": 12.9, "highest_NQR_line_MHz": 2.15}}}, "structure": {"cell": {"a": 3.644, "c": 13.333}, "sites": [["Nb", "4e", 0, 0, 0.1762], ["Cu", "4c", 0, 0.5, 0], ["Ge", "4e", 0, 0, 0.3738]], "relaxed_in": "r²SCAN", "starting_structure": "a calculated one from the Alexandria database"}, "ground_state": {"method": "r²SCAN", "program": "dft", "energy_above_hull_meV_per_atom": 14, "magnetic_order": "none"}, "notes_on_the_results": {"notes": ["Among the atoms of Cu, Vzz lies along 2 different directions.", "By Löwdin's projections, Cu's d orbitals hold 9.70 electrons, and dxy + dx²−y² − (dxz + dyz)/2 − dz² is −0.07, with z along the axis of Vzz. These counts move charge from anions to cations, so they compare only between sites with like neighbours, and to about 0.03 electron. A positive imbalance makes Vzz more positive, but uneven p orbitals, which aren't counted, often outweigh it.", "At Nb and Ge, a coarser mesh of k-points may change the gradient by up to a quarter, or by 0.04 × 10²¹ V/m² where it is small.", "The remaining notes are on the crystal's structure and ground state.", "The crystal lies 14 meV per atom above another structure of this formula, one from OQMD in space group P4/nmm."]}, "run_times": {"this_property": ["r²SCAN single point with electric field gradients (6 atoms, 4,608 k-points): 12 s on 16 vCPUs (AMD EPYC).", "r²SCAN single point with electric field gradients (6 atoms, 2,352 k-points): 18 s on 4 vCPUs (AMD EPYC).", "r²SCAN single point (6 atoms, 1,125 k-points): 16 s on 4 vCPUs (AMD EPYC).", "Together these used 5.5 vCPU-minutes."]}}